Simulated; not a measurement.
{"formula": "MgMnGa", "space_group": "P2_1/m", "property": "magnetic moments under pressure", "method": {"name": "r²SCAN, from cells of slightly less and more volume with the shape and atoms relaxed, at 0 K", "program": "dft", "known_error": "In our tests of r²SCAN on three strongly magnetic metals, the net moment's fall with pressure was within 12% of the measured one in two of them, but three times too small in YFe₂, and in 29 crystals whose d ln m/d ln V was 1 or more, another meta-GGA found no magnetic order in half, and typically differed by a factor of two in the rest."}, "notes": ["r²SCAN can give V, Cr or Mn moments that are too large, or that the real metal lacks, and may then make it far too soft. In one test, on ten metals in which a third or more of the atoms were of those elements and had at least 1 μB, three bulk moduli were 24 to 43% below the measured ones, and the rest within 18%.", "The remaining notes are on the crystal's structure and ground state.", "r²SCAN can give a metal moments that are too large, or that the real one lacks, and can choose the wrong order.", "r²SCAN's large moments on Mn made several metals' volumes over 5% too large in our tests."], "caution": "The crystal's structure or ground state is in some doubt; see the notes after the results.", "values": {"log_moment_slope_with_log_volume": 0.59, "hydrostatic_bulk_modulus_GPa": 52.3}, "structure": {"cell": {"a": 3.211, "b": 4.326, "c": 7.42, "beta": 91.08}, "sites": [["Mg", "2e", 0.2478, 0.25, 0.1263], ["Mn", "2e", 0.7277, 0.25, 0.4617], ["Ga", "2e", 0.2331, 0.25, 0.7458]], "relaxed_in": "r²SCAN", "starting_structure": "a calculated one from the Alexandria database"}, "ground_state": {"method": "r²SCAN", "program": "dft", "energy_above_hull_meV_per_atom": 24, "magnetic_order": "antiferromagnetic"}, "notes_on_the_results": {"notes": ["With 2% less and more volume (steps of 0.02 in ln V), and the shape and atoms relaxed, in the same magnetic order, the pressure changes by +1.06 and −1.03 GPa, which is a bulk modulus of 52.3 GPa. Each 1% of volume changes a by 0.87%, b by 0.09% and c by 0.03%, and the angles too.", "The integral of the spin density's size, which is 1.43 μB per atom, changes by −1.22% when squeezed and by +1.13% when stretched, so d ln m/d ln V is 0.59.", "The remaining notes are on the crystal's structure and ground state.", "The crystal's relaxation began in space group P4/nmm with 6 atoms in the primitive cell, and didn't keep that symmetry.", "The crystal lies 24 meV per atom above another structure of this formula, one from our own calculations in space group Imma.", "The pattern of the opposed spins is in doubt, since the order that was lowest in rougher runs seems to lack a change of structure by which the ground state gained.", "Against the structure on which the magnetic orders were first compared, the lowest one's relaxation strains the crystal by up to 17.2% and shifts atoms by up to 0.30 Å."]}, "run_times": {"this_property": ["r²SCAN relaxation in a fixed cell, 7 runs (12 atoms, 420 k-points, spin-polarised): from 45 s (2 steps) to 2.0 min (5 steps) on 16 vCPUs (Intel Xeon), summing to 8.0 min."]}}